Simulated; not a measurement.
{"formula": "Ba2ZnUTe5", "space_group": "Cmc2_1", "property": "Bader charges", "method": {"name": "r²SCAN+rVV10, with Bader's analysis of the density", "program": "our DFT code", "known_error": "In our tests on over 100 crystals, our DFT code's and VASP's mean charges of an element differed by 0.01 e in the median, and by about 0.3 e at most, in perchlorates, where our DFT code's match a calculation with all the electrons."}, "notes": ["Sites are numbered by element in the order of the structure's list, and are given only where an element's atoms differ by 0.05 e or more.", "A Bader charge is not an oxidation state: in a salt it's usually smaller, and in an alloy it also counts how the atoms share the space.", "Our own script averages the atoms' charges, and gives any maximum of the density on a bond between two like atoms of a non-metal or metalloid to those atoms.", "The values leave out spin–orbit coupling.", "The remaining notes are on the crystal's structure and ground state.", "A partly filled 5f shell has several states in r²SCAN, and a calculation can end in one that is up to 0.1 eV per atom above the lowest, with another gap and another ranking of the magnetic orders.", "The ground state's moments on uranium are the spins alone, without the orbital moments that spin–orbit coupling brings. The real moments on uranium, and their order, may be quite different, or they may vanish.", "r²SCAN+rVV10 can choose the wrong magnetic order, or give one to a crystal that really has none."], "caution": "The crystal's structure or ground state is in some doubt; see the notes after the results.", "values": {"mean_charges_e": {"Ba": 1.41, "Zn": 0.53, "U": 1.77, "Te": -1.02}, "charges_of_unlike_sites_e": {"Te1": -0.77, "Te2": -1.1, "Te3": -1.05, "Te4": -1.15, "Te5": -1.05}, "mean_basin_volumes_Å3": {"Ba": 28.4, "Zn": 16.9, "U": 22.8, "Te": 44.1}}, "structure": {"cell": {"a": 4.553, "b": 19.795, "c": 14.075}, "sites": [["Ba", "4a", 0, 0.1172, 0], ["Ba", "4a", 0, 0.1217, 0.3658], ["Zn", "4a", 0, 0.4395, 0.2622], ["U", "4a", 0, 0.1984, 0.6725], ["Te", "4a", 0, 0.045, 0.659], ["Te", "4a", 0, 0.2979, 0.026], ["Te", "4a", 0, 0.3062, 0.3243], ["Te", "4a", 0, 0.3503, 0.6817], ["Te", "4a", 0, 0.5007, 0.424]], "relaxed_in": "r²SCAN+rVV10", "starting_structure": "a calculated one from the Alexandria database"}, "ground_state": {"method": "r²SCAN+rVV10", "program": "our DFT code", "energy_above_hull_meV_per_atom": 4, "magnetic_order": "antiferromagnetic"}, "notes_on_the_results": {"notes": ["The remaining notes are on the crystal's structure and ground state.", "The ground state's band edges weren't searched for again with spin–orbit coupling, so its gap with that may be too wide.", "In r²SCAN+rVV10, a gap as narrow as this crystal's is often half the real one, or less."]}, "run_times": {"this_property": ["Our DFT code, r²SCAN+rVV10 single point with Bader charges, with its SCF unconverged (36 atoms, 40 k-points, spin-polarised): 22 min on 16 vCPUs (Intel Xeon).", "Our DFT code, r²SCAN+rVV10 single point with Bader charges (36 atoms, 40 k-points, spin-polarised): 20 min on 32 vCPUs (Intel Xeon).", "Together these used 17 vCPU-hours."]}}